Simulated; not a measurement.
{"formula": "Li4Pa3ZrSe8", "space_group": "R-3m", "property": "altermagnetism and spin splitting", "method": {"name": "r²SCAN", "program": "dft", "known_error": "Its classing of a given order agreed with a second analysis for all 137 antiferromagnets in our tests, so it is as sure as the calculated order and structure."}, "notes": ["The values leave out spin–orbit coupling.", "The remaining notes are on the crystal's structure and ground state.", "Few compounds of Pa have been made, so a missing competing phase is likelier than usual.", "A partly filled 5f shell has several states in r²SCAN, and a calculation can end in one that is up to 0.1 eV per atom above the lowest, with another gap and another ranking of the magnetic orders. In our tests, r²SCAN's volumes for metals with moments on uranium, plutonium or americium ran from 6% too small to 15% too large.", "DFT can miss strong correlation in the 5f bands of protactinium, so the real states at the Fermi level may be quite different.", "r²SCAN can give a metal moments that are too large, or that the real one lacks, and can choose the wrong order."], "caution": "The crystal's structure or ground state is in some doubt; see the notes after the results.", "values": {"is_altermagnet": false, "largest_spin_moment_within_a_sphere_μB": 1.29}, "structure": {"cell": {"a": 7.92, "c": 20.131}, "sites": [["Li", "3a", 0, 0, 0], ["Li", "9e", 0.5, 0, 0], ["Pa", "9d", 0.5, 0, 0.5], ["Zr", "3b", 0, 0, 0.5], ["Se", "6c", 0, 0, 0.256], ["Se", "18h", 0.1609, 0.8391, 0.5856]], "relaxed_in": "r²SCAN", "starting_structure": "a calculated one from the Alexandria database"}, "ground_state": {"method": "r²SCAN", "program": "dft", "energy_above_hull_meV_per_atom": 39, "magnetic_order": "antiferromagnetic"}, "notes_on_the_results": {"notes": ["In the calculated order, spins are parallel out to 6.86 Å, and opposed in all of the Pa–Pa pairs at 7.09 Å and in all of the Pa–Zr pairs at 7.09 Å. The real crystal's pattern can be another.", "It isn't an altermagnet, since a translation takes one spin's atoms to the other's, which makes the two spins' bands the same at every k-point. None of the orders that were searched is one.", "The remaining notes are on the crystal's structure and ground state.", "The moments on protactinium are the spins alone, without the orbital moment, which opposes the spin and is usually as large or larger. The real moments on protactinium, and their order, may be quite different, and in many such metals they vanish.", "Spin–orbit coupling takes the ground state's density of states at the Fermi level from 0.39 to 0.50 per eV per atom."]}}